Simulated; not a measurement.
{"formula": "Rb2NpBr6", "space_group": "P4/mnc", "property": "magnetic ordering temperature, exchange couplings and magnons", "method": {"name": "r²SCAN+U (U = 1 eV on Np) fit to collinear orders' energies, with a classical Monte Carlo", "program": "The DFT code and UppASD 6.0.2", "known_error": "Our tests had too few crystals with such spins to give its error."}, "notes": ["These values belong to the calculated collinear order, which may well not be the real one, and another order would have others.", "The couplings are from the energies of collinear orders, with the relaxed crystal held. 9 runs were made, in cells of up to 36 atoms. The k-meshes have 8 to 18 points.", "The Curie–Weiss temperature is much rougher than an ordering temperature, and can have the wrong sign where couplings compete.", "With the same couplings, quantum spins S would have mean-field and Curie–Weiss temperatures (S + 1)/S times as large as these classical ones.", "With a U the couplings and magnons may still be too strong. Classical spins order too low, which can hide that in the temperature.", "The remaining notes are on the crystal's structure and ground state.", "The ground state's moments on neptunium are the spins alone, without the orbital moments that spin–orbit coupling brings. The real moments on neptunium, and their order, may be quite different, or they may vanish.", "With spin–orbit coupling a gap in r²SCAN+U is usually too narrow, so it needn't be nearer the real one than the gap without.", "r²SCAN+U can choose the wrong magnetic order, or give one to a crystal that really has none."], "caution": "Some of these results are doubtful; see the notes after them.", "values": {"neel_temperature_K": null}, "structure": {"cell": {"a": 7.666, "c": 11.422}, "sites": [["Rb", "4d", 0, 0.5, 0.25], ["Np", "2a", 0, 0, 0], ["Br", "4e", 0, 0, 0.2435], ["Br", "8h", 0.1992, 0.3002, 0]], "relaxed_in": "r²SCAN+U (U = 1 eV on Np)", "starting_structure": "a guess, made by putting other elements into another crystal's structure, and relaxing or resizing it with learned potentials"}, "ground_state": {"method": "r²SCAN+U", "program": "dft", "energy_above_hull_meV_per_atom": 0, "magnetic_order": "antiferromagnetic", "kind_of_order_is_decided_in_this_method": false}, "notes_on_the_results": {"notes": ["Because of the f moments of Np, none of the figures below is given as a value.", "They are fitted to E = −Σ J e·e over pairs of unit vectors, so a positive J favours parallel spins. There are 2 couplings, out to 7.9 Å, which take in those of longer bonds. The fit misses the energies by 0.00 meV per spin, where those energies span 0.32 meV per spin. The spins are Np 3.0 μB, by the orders' net moments. Spin–orbit coupling is left out, and the functional describes the f moments of Np badly, so what follows may be far from the truth.", "The chief couplings in meV, each with the first atom's number of such neighbours and how their spins lie: Np–Np −0.03 (4 at 7.67 Å, parallel), −0.04 (8 at 7.87 Å, opposed).", "All of one atom's couplings add up to: Np +0.22 meV. In such a sum each counts as positive where it favours this order. In the model, parallel spins lie 0.32 meV per spin above this order, with the structure held.", "In the model this order is stable against every small turn, so no spiral, canting or other order lies lower.", "In a classical Monte Carlo (UppASD) it orders at 0.56 K, against 0.85 K in mean field. Couplings that oppose this order cancel 32% of those that favour it. The Monte Carlo's figure is sensitive to errors in that share. The Curie–Weiss temperature is −1.7 K for these classical spins.", "Magnons, by UppASD's linear spin-wave theory without anisotropy: their band is 0.22 meV wide, and long waves travel at 0.19 km/s in the fastest direction and 0.08 in the slowest.", "The remaining notes are on the crystal's structure and ground state.", "The magnetic order is undecided, since the lowest states are too close to rank with confidence. The spins lie 7.7 Å or more apart and hardly couple, so they would be paramagnetic at all but the lowest temperatures.", "The gap depends on the order: in r²SCAN+U and on the same k-points, another state, with a net moment of 3.0 μB per formula unit, has a gap that is 0.10 eV narrower."]}, "run_times": {"this_property": ["r²SCAN+U single point, 3 runs (spin-polarised): from 86 s (18 atoms, 18 k-points) to 4.4 min (36 atoms, 8 k-points) on 4 vCPUs (Intel Xeon), summing to 7.5 min.", "r²SCAN+U single point, 6 runs (36 atoms, spin-polarised): from 48 s (9 k-points) to 2.8 min (12 k-points) on 16 vCPUs (Intel Xeon), summing to 9.2 min.", "UppASD, classical Heisenberg Monte Carlo temperature scan with the model's ground state and spin waves (2 spins and 12 couplings per cell, supercells of some thousands of spins): 16 s on 16 vCPUs (Intel Xeon).", "Together these used 3.0 vCPU-hours."]}}